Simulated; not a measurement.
{"formula": "Zr6Rh5Ir", "space_group": "Immm", "property": "electric field gradients and quadrupole couplings", "method": {"name": "r²SCAN", "program": "dft", "known_error": "These runs use's own PAW data, which differ from the ground state's."}, "notes": ["The gradients are for atoms at rest. Vzz is the tensor's principal value of largest size. A coupling is the size of eQVzz/h, for the isotope's tabulated quadrupole moment Q (Stone, IAEA, INDC(NDS)-0833, 2021). A site's number counts its element's sites in the structure's order.", "Spin–orbit coupling is left out, which can move the gradients at and beside Ir. In our tests it moved some heavy elements' by next to nothing, and Bi's in Bi₂Se₃ by over half."], "caution": "Some of these results are doubtful; see the notes after them.", "structure": {"cell": {"a": 4.604, "b": 6.577, "c": 14.057}, "sites": [["Zr", "4g", 0, 0.2544, 0], ["Zr", "8l", 0, 0.2466, 0.3351], ["Rh", "2b", 0, 0.5, 0.5], ["Rh", "4i", 0, 0, 0.1615], ["Rh", "4j", 0.5, 0, 0.3185], ["Ir", "2c", 0.5, 0.5, 0]], "relaxed_in": "r²SCAN", "starting_structure": "a calculated one from the Alexandria database"}, "values": {"sites": {"Zr1": {"Vzz_1e21_V_per_m2": 2.04, "asymmetry": 0.69, "isotope": "91Zr", "quadrupole_coupling_size_MHz": 8.7, "highest_NQR_line_MHz": 2.42}, "Zr2": {"Vzz_1e21_V_per_m2": -1.79, "asymmetry": 0.41, "isotope": "91Zr", "quadrupole_coupling_size_MHz": 7.61, "highest_NQR_line_MHz": 2.21}, "Rh1": {"Vzz_1e21_V_per_m2": null}, "Rh2": {"Vzz_1e21_V_per_m2": -0.76, "asymmetry": 0.39}, "Rh3": {"Vzz_1e21_V_per_m2": 2.15, "asymmetry": 0.22}, "Ir": {"Vzz_1e21_V_per_m2": 2.03, "asymmetry": 0.32, "Vzz_axis": "along a", "isotope": "191Ir", "quadrupole_coupling_size_MHz": 40.0, "highest_NQR_line_MHz": 20.4}}}, "ground_state": {"method": "r²SCAN", "program": "dft", "energy_above_hull_meV_per_atom": 80, "magnetic_order": "none"}, "notes_on_the_results": {"notes": ["In 10²¹ V/m², Vzz comes out as −0.61 (asymmetry 0.54) at Rh1. That isn't given as a value, since it changes much with the k-points.", "At Ir, a coarser mesh of k-points changes the gradient by 18%.", "By Löwdin's projections in the DFT code, Ir's d orbitals hold 8.03 electrons, and dxy + dx²−y² − (dxz + dyz)/2 − dz² is 0.00, with z along the axis of Vzz. These counts move charge from anions to cations, so they compare only between sites with like neighbours, and to about 0.03 electron. A positive imbalance makes Vzz more positive, but uneven p orbitals, which aren't counted, often outweigh it.", "The gradient at Ir is less sure than the known error says.", "At Zr1, Zr2, Rh2 and Rh3, a coarser mesh of k-points may change the gradient by up to a quarter, or by 0.04 × 10²¹ V/m² where it is small."]}, "run_times": {"this_property": ["r²SCAN single point with electric field gradients (12 atoms, 960 k-points): 38 s on 4 vCPUs (AMD EPYC).", "r²SCAN single point with electric field gradients on a coarser k-mesh as a check (12 atoms, 432 k-points): 1.9 min on 4 vCPUs (Intel Xeon).", "r²SCAN single point (12 atoms, 480 k-points): 14 s on 16 vCPUs (AMD EPYC).", "Together these used 14 vCPU-minutes."]}}